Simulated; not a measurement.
{"reaction": "Te(iPr)2 + NH3 → Te(iPr)(NH2) + C3H8", "what": "Exchange of iPr in diisopropyltellurium with NH3, in the gas", "ligands": {"iPr": "isopropyl", "NH2": "amido"}, "about": "Each species is calculated as one uncharged molecule in vacuum, in its lowest form found, whatever its form in a real solid, liquid or vapour. Molecules are chosen to fill series, and some have never been made.", "series": ["Exchange of X in TeX2 with NH3, in the gas", "Exchange of iPr in Te(iPr)2 with a co-reactant, in the gas"], "method": {"program": "The DFT code, in Gaussian basis sets, with all electrons and scalar relativity (X2C).", "structures": "Shapes, conformers and spins were searched with the learned potential OrbMol-v2. The lowest few of each spin were then relaxed in PBE0-D3(BJ), which also gave the harmonic vibrations. That used x2c-TZVPPall on C and H, and the energies' basis on other atoms.", "energies": "Single points on those structures, each with a search for lower electronic states, in x2c-TZVPPall (quadruple zeta from K on) with added diffuse functions, and with no counterpoise correction. Open shells are unrestricted, and so is a singlet where that lowers it. Each species has the spin that is lowest in ωB97M-V, which is the main method. ωB97M(2) is a double hybrid.", "CCSD(T)": "On restricted Hartree–Fock orbitals, in x2c-TZVPPall, plus MP2's change on going to x2c-QZVPPall with added diffuse functions. Hf to Hg instead have cc-pwCVTZ-PP and cc-pwCVQZ-PP, with core potentials. The valence is correlated, with any shells just under it, and the rest is frozen. It isn't extrapolated to a complete basis.", "thermal_terms": "An ideal gas at 1 bar, of rigid rotors with PBE0-D3(BJ)'s unscaled harmonic vibrations. The entropy of modes under about 100 cm⁻¹ is damped by Grimme's formula. Only one conformer counts, so entropies and free energies of floppy molecules are rough. All the methods share these terms, and the spin–orbit shift.", "charges_and_bond_orders": "Intrinsic charges and spin populations come from the DFT code's own form of intrinsic atomic orbitals, and bond orders are Wiberg–Mayer indices in similar orbitals.", "spin_orbit_coupling": "Its shift is that of self-consistent two-component PBE0, in a triple-zeta basis with spin–orbit core potentials on heavy atoms. A light degenerate radical has its first-order lowering instead, and a free F, Cl or Br atom has its hydride's shift plus that lowering (an atom's from the DFT code's built-in PBE atom)."}, "check_against_measurements": "This reaction counts as unchecked, as the check had too few cases like it. On 30 measured exchange enthalpies (nearly all the mean, per ligand, of replacing all of a centre's halides, methyls or hydrides with HF or water), ωB97M-V is off by a mean of 5 kJ/mol (11%), and passes the marks that were set beforehand.", "check_of_the_search": "Of 139 random reactions that were searched again, with 2.5 times the effort and other random starts, 0 of 263 species and 2 of 32 saddles came out over 4 kJ/mol lower. The largest fall in a barrier was 41 kJ/mol (13%). The reaction enthalpies moved by a mean of 0.1 kJ/mol (0.04%). That leaves out 1 whose repeat hadn't ended.", "products_less_reactants": {"enthalpy_at_298_K_kJ_per_mol": {"ωB97M-V": 20.8, "PBE0-D3(BJ)": 22.6, "r²SCAN-D4": 19.0, "ωB97M(2)": 23.0, "CCSD(T)": 26.5}, "agreement": "The 5 values agree on its sign. They span 8 kJ/mol, or 36% of ωB97M-V's.", "its_parts_kJ_per_mol": {"ωB97M-V electronic energy": 20.8, "spin–orbit shift": -0.3, "PBE0-D3(BJ) zero-point energy": 3.5, "heating to 298 K": -3.2}, "PBE0-D3(BJ)_entropy_at_298_K_J_per_mol_K": 27, "ωB97M-V_Gibbs_energy_at_1_bar_kJ_per_mol": {"298 K": 13, "500 K": 6, "700 K": 0}, "D3(BJ)_dispersion's_part_of_PBE0's_value_kJ_per_mol": 8.9}, "barrier": {"path": "One step, in the reactant's spin, in which one molecule of the co-reactant binds to the centre, and passes a hydrogen to the leaving ligand's donor atom. No other mechanism was searched, and one may be faster. Any complex of the two reactants isn't calculated here. Where a Lewis acid meets a base such as NH3 or H2O, the barrier from their complex can be higher by 100 kJ/mol or more.", "search": "It's the lowest found in 24 tries with the learned potential OrbMol-v2, refined in PBE0-D3(BJ). Only the potential's own saddle, which lies close by, was followed downhill to both sides.", "check_against_measurements": "This kind of step is unchecked, as the check had no such case. A check on 9 measured activation energies (of β-hydride elimination from alkyls of B, Al and Ga, and of the decay of SiH4, Si2H6 and GeH4) missed its marks, as only 5 gave a saddle in PBE0. With ωB97M-V added for such saddles, 9 of the same cases give one, and ωB97M-V is off by a mean of 10 kJ/mol (6.3%), and most on Si2H6, whose saddle lies under its products. Its changes between like molecules are 83% off, and too few are clear for a verdict.", "from_the_separate_reactants_to_the_saddle_without_tunnelling": {"enthalpy_at_298_K_kJ_per_mol": {"ωB97M-V": 248.9, "PBE0-D3(BJ)": 228.7, "r²SCAN-D4": 222.2, "ωB97M(2)": 252.9, "CCSD(T)": 252.4}, "agreement": "The 5 values agree on its sign. They span 31 kJ/mol, or 12% of ωB97M-V's.", "its_parts_kJ_per_mol": {"ωB97M-V electronic energy": 262.6, "spin–orbit shift": -1.2, "PBE0-D3(BJ) zero-point energy": -8.8, "heating to 298 K": -3.6}, "PBE0-D3(BJ)_entropy_at_298_K_J_per_mol_K": -142, "ωB97M-V_Gibbs_energy_at_1_bar_kJ_per_mol": {"298 K": 291, "500 K": 321, "700 K": 351}, "D3(BJ)_dispersion's_part_of_PBE0's_value_kJ_per_mol": -7.7}, "saddle_in_PBE0-D3(BJ)": {"imaginary_wavenumber_cm⁻¹": 1387, "breaking": [{"bond": "N–H", "length_Å": 1.184, "order": 0.54}, {"bond": "Te–C", "length_Å": 2.744, "order": 0.3}], "forming": [{"bond": "C–H", "length_Å": 1.565, "order": 0.29}, {"bond": "Te–N", "length_Å": 2.164, "order": 0.61}], "moving_hydrogen's_intrinsic_charge_e": 0.28, "centre's_intrinsic_charge_e": 0.44, "atoms_Å": "Te 0.000 0.000 0.000; C 0.814 1.476 -2.650; C -0.445 0.637 -2.631; C -0.299 -0.618 -3.470; H 0.689 2.418 -2.112; H 1.659 0.948 -2.187; H 1.129 1.717 -3.674; H -1.263 1.255 -3.035; H -1.216 -1.215 -3.492; H -0.038 -0.394 -4.514; H 0.494 -1.261 -3.075; C 0.687 -0.701 2.803; C -0.570 -0.810 1.959; C -1.085 -2.232 1.900; H 1.500 -1.300 2.381; H 1.038 0.330 2.885; H 0.506 -1.072 3.817; H -1.337 -0.145 2.363; H -2.016 -2.315 1.336; H -0.353 -2.895 1.432; H -1.284 -2.615 2.908; N -2.063 -0.205 -0.619; H -1.536 0.228 -1.586; H -2.730 0.391 -0.138; H -2.421 -1.153 -0.671"}}, "rates": {"method": "Transition-state theory for this one path, with no tunnelling or recrossing, for a free precursor molecule in 100 Pa of the co-reactant. It's capped where the step or its reverse would outrun the collisions of hard spheres 5 Å across. Where the two bind by over about 90 kJ/mol, most of the precursor can be held as their complex, and reacts more slowly than this. It's the forward rate alone, in the high-pressure limit, so a small molecule at a reactor's pressure can be far slower, and a surface far faster. The rates aren't checked against measurements, and an error of 10 kJ/mol changes one 8-fold at 300 °C. The methods share their entropies, whose error can be tenfold too, and isn't in the spread.", "200 °C": {"log10_of_the_rate_per_s": {"ωB97M-V": -25.0, "PBE0-D3(BJ)": -22.8, "r²SCAN-D4": -22.1, "ωB97M(2)": -25.5, "CCSD(T)": -25.4}, "spread_across_methods_in_powers_of_ten": 3.4, "in_ωB97M-V": {"set_by": "the saddle", "ΔH_kJ_per_mol": 250, "log10_of_the_prefactor_of_exp(−ΔH/RT)_per_s": 2.5}}, "300 °C": {"log10_of_the_rate_per_s": {"ωB97M-V": -20.2, "PBE0-D3(BJ)": -18.3, "r²SCAN-D4": -17.7, "ωB97M(2)": -20.5, "CCSD(T)": -20.5}, "spread_across_methods_in_powers_of_ten": 2.8, "in_ωB97M-V": {"set_by": "the saddle", "ΔH_kJ_per_mol": 251, "log10_of_the_prefactor_of_exp(−ΔH/RT)_per_s": 2.7}}, "400 °C": {"log10_of_the_rate_per_s": {"ωB97M-V": -16.8, "PBE0-D3(BJ)": -15.2, "r²SCAN-D4": -14.7, "ωB97M(2)": -17.1, "CCSD(T)": -17.0}, "spread_across_methods_in_powers_of_ten": 2.4, "in_ωB97M-V": {"set_by": "the saddle", "ΔH_kJ_per_mol": 252, "log10_of_the_prefactor_of_exp(−ΔH/RT)_per_s": 2.8}}}, "species": [{"species": "Te(iPr)2", "name": "diisopropyltellurium", "formula": "C6H14Te", "spin": "singlet", "starts_relaxed": {"by the learned potential": 32, "by DFT, until clearly higher": 3}, "in_PBE0-D3(BJ)": {"bonds_to_the_centre": [{"ligand": "iPr", "count": 2, "distances_Å": {"Te–C": 2.166}, "bond_order": 0.94, "relaxed_force_constant_N_per_m": 192, "ligand's_intrinsic_charge_e": -0.1}], "angles_degrees": {"C–Te–C": [97]}, "centre's_charge_e": {"intrinsic": 0.2, "Bader": 0.34}, "dipole_moment_D": 1.64, "highest_filled_level_eV": -5.6, "orbital_gap_eV": 5.2, "zero_point_energy_kJ_per_mol": 491.5, "entropy_at_298_K_J_per_mol_K": 419, "strongest_harmonic_infrared_bands_[cm⁻¹,km/mol]": [[1175, 57], [1224, 58], [3030, 156], [3103, 72], [3127, 73]], "atoms_Å": "Te 0.000 0.000 0.000; C -1.734 -1.305 -2.172; C -0.291 -0.907 -1.945; C 0.207 0.071 -2.991; H -2.087 -2.022 -1.430; H -2.388 -0.432 -2.134; H -1.844 -1.769 -3.158; H 0.348 -1.792 -1.942; H 1.254 0.337 -2.836; H 0.116 -0.370 -3.989; H -0.382 0.991 -2.982; C -0.713 -1.226 2.643; C -0.816 -1.621 1.182; C -0.122 -2.935 0.892; H 0.331 -1.109 2.946; H -1.234 -0.290 2.851; H -1.154 -2.004 3.273; H -1.867 -1.679 0.896; H -0.211 -3.228 -0.155; H 0.941 -2.875 1.135; H -0.565 -3.734 1.497"}}, {"species": "NH3", "name": "ammonia", "formula": "H3N", "smiles": "N", "spin": "singlet"}, {"species": "Te(iPr)(NH2)", "name": "amido(isopropyl)tellurium", "formula": "C3H9NTe", "spin": "singlet", "starts_relaxed": {"by the learned potential": 32, "by DFT, until clearly higher": 3}, "in_PBE0-D3(BJ)": {"bonds_to_the_centre": [{"ligand": "iPr", "count": 1, "distances_Å": {"Te–C": 2.161}, "bond_order": 0.92, "relaxed_force_constant_N_per_m": 190, "ligand's_intrinsic_charge_e": -0.11}, {"ligand": "NH2", "count": 1, "distances_Å": {"Te–N": 2.031}, "bond_order": 0.94, "relaxed_force_constant_N_per_m": 246, "ligand's_intrinsic_charge_e": -0.28}], "angles_degrees": {"C–Te–N": [95]}, "centre's_charge_e": {"intrinsic": 0.39, "Bader": 0.59}, "dipole_moment_D": 0.39, "highest_filled_level_eV": -5.81, "orbital_gap_eV": 4.9, "zero_point_energy_kJ_per_mol": 314.0, "entropy_at_298_K_J_per_mol_K": 370, "strongest_harmonic_infrared_bands_[cm⁻¹,km/mol]": [[551, 54], [746, 44], [1225, 30], [3029, 70], [3104, 32]], "atoms_Å": "Te 0.000 0.000 0.000; C 2.183 1.323 -1.664; C 1.097 0.287 -1.839; C 0.097 0.646 -2.920; H 2.787 1.392 -2.576; H 1.755 2.309 -1.468; H 2.848 1.065 -0.839; H 1.538 -0.689 -2.047; H -0.399 1.595 -2.700; H 0.609 0.761 -3.880; H -0.671 -0.120 -3.044; N 1.652 -0.405 1.109; H 1.592 -1.334 1.503; H 1.737 0.256 1.869"}}, {"species": "C3H8", "name": "propane", "formula": "C3H8", "smiles": "CCC", "spin": "singlet"}], "run_times": ["search over shapes, conformers and spins, with the learned potential OrbMol-v2, 4 runs (4 to 21 atoms): 11 to 123 s each on 4 vCPUs (AMD EPYC).", "PBE0-D3(BJ) relaxations and vibrations, in the DFT code (21 atoms): 241 s on 8 vCPUs (AMD EPYC).", "single points in four functionals, with PBE0's charges and bond orders, in the DFT code, 2 runs (21 to 25 atoms): 132 to 270 s each on 8 vCPUs (AMD EPYC).", "PBE0-D3(BJ) relaxations and vibrations, in the DFT code, 3 runs (4 to 14 atoms): 7 to 258 s each on 4 vCPUs (AMD EPYC).", "single points in four functionals, with PBE0's charges and bond orders, in the DFT code, 3 runs (4 to 14 atoms): 15 to 183 s each on 4 vCPUs (AMD EPYC).", "PBE0 single points without and with spin–orbit coupling, in the DFT code, 2 runs (21 to 25 atoms): 13 to 24 s each on 8 vCPUs (AMD EPYC).", "CCSD(T) in a triple-zeta basis, and MP2 in a quadruple-zeta one, in the DFT code (21 atoms): 268 s on 32 vCPUs (AMD EPYC).", "PBE0 single points without and with spin–orbit coupling, in the DFT code, 3 runs (4 to 14 atoms): 3 to 16 s each on 4 vCPUs (AMD EPYC).", "CCSD(T) in a triple-zeta basis, and MP2 in a quadruple-zeta one, in the DFT code (4 atoms): 3 s on 4 vCPUs (AMD EPYC).", "CCSD(T) in a triple-zeta basis, and MP2 in a quadruple-zeta one, in the DFT code (14 atoms): 69 s on 16 vCPUs (Intel Xeon).", "CCSD(T) in a triple-zeta basis, and MP2 in a quadruple-zeta one, in the DFT code (11 atoms): 12 s on 8 vCPUs (AMD EPYC).", "search for the saddle point, with the learned potential OrbMol-v2 (25 atoms): 427 s on 4 vCPUs (AMD EPYC).", "PBE0-D3(BJ) saddle search and vibrations, in the DFT code (25 atoms): 239 s on 8 vCPUs (AMD EPYC).", "CCSD(T) in a triple-zeta basis, and MP2 in a quadruple-zeta one, in the DFT code (25 atoms): 27 s on one H100."]}